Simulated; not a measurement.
{"guest": "Zr", "face": "TiN(100)", "about": "Zr in place of N, from the face inwards. That bears on whether it gathers at the face of a growing film of TiN, or is buried in it.", "method": "Plane-wave PAW DFT in VASP 6.6.1, with its usual datasets at 450 eV. rev-vdW-DF2 made the structures, from the proposals of the learned potential PET-MAD. RPBE, BEEF-vdW and r²SCAN+rVV10 are single points on those, with all lengths scaled to each one's own lattice. The face is an ideal one, in a small cell with no other defect, and energies are electronic unless they say otherwise. The slab is Ti48N48, 10.6 Å thick with its lowest 32 atoms held, in a cell of 0.72 nm² by 24.1 Å. Its k-mesh is 3×3 for structures and 4×4 shifted for energies, which are extrapolated from a Gaussian smearing of 0.2 eV, and have a dipole correction. The slab's runs have no spin, and each state was tested for a magnet from one start in rev-vdW-DF2. Against rev-vdW-DF2's, lengths are +1.1% in RPBE, +0.6% in BEEF-vdW, +0.0% in r²SCAN+rVV10. The guest is counted from solid Zr, and the atom that it replaces from NH3 less 3/2 H2, in the gas, which needn't be in equilibrium with this compound.", "search": "One N atom was replaced in each of 3 of its planes. At each site, PET-MAD relaxed 32 starts up to 1.5 Å off the site, and DFT the lowest one or two that stayed within 2.4 Å of it and left the other atoms on theirs. Any structure in which whole planes of the film had slid was set aside, even if lower, since these values are for the unfaulted film. The guest may be lower between the atoms, on top of the face, or where a neighbour has filled the site, none of which is sought here, and nor is any barrier.", "known_errors": ["Our check against measurements, mostly quoted ones, had only lone atoms in pure metals, with no halogen and only two on a lattice site. It added the interstitials' zero-point energies. For the deepest H's energy against the enthalpy of solution in the bulk, in 14 cases (H), rev-vdW-DF2 was off by a mean 0.11 eV (24% of their mean size), and by 21% in the changes between them, which met our mark. The first figure is 42% in RPBE, 52% in BEEF-vdW and 23% in r²SCAN+rVV10. For the face's state against the deepest, beside the enthalpy of segregation, in 15 cases (C, S, Si and H), rev-vdW-DF2 was off by a mean 0.29 eV (23% of their mean size), and by 56% in the changes between them, which missed our mark. The first figure is 25% in RPBE, 25% in BEEF-vdW and 30% in r²SCAN+rVV10. Those on a lattice site were off by 0.70 eV (50%) and 0.75 eV (79%), against measurements that we had marked beforehand as weak.", "In random samples, the differences between a case's states and tops moved by a mean 0.01 eV (1% of their mean size) and at most 0.10 eV, in 174 cases, with two more k-points each way in rev-vdW-DF2. Lone atoms' formation energies then moved by a mean 0.01 eV (1% of their mean size) and at most 0.14 eV, in 171 cases. The Bader charges' grid wasn't tested.", "Our DFT code, a second code with its own datasets, differed on the energies between states and tops by a mean 0.02 eV (1% of their mean size) and at most 0.14 eV, in 122 cases, and in r²SCAN+rVV10 by a mean 0.02 eV (1% of their mean size) and at most 0.15 eV, in 122 cases. It didn't repeat the formation energies.", "On lattice sites, a larger slab moved those differences in rev-vdW-DF2 by a mean 0.11 eV (13% of their mean size) and at most 0.53 eV, in 18 cases, and the formation energies by a mean 0.09 eV (5% of their mean size) and at most 0.59 eV, in 20 cases.", "Between the atoms, a larger slab moved those differences in rev-vdW-DF2 by a mean 0.08 eV (4% of their mean size) and at most 0.37 eV, in 9 cases, and the formation energies by a mean 0.05 eV (4% of their mean size) and at most 0.20 eV, in 9 cases.", "With three times the starts, on the same potential, 1 of 119 states and 1 of 15 tops were new or over 0.05 eV lower."], "sites": [{"site_under_the_outermost_atoms_Å": 0.0, "the_guest_lies": "beside or over the vacancy, rather than in it", "formation_energy_eV": {"rev-vdW-DF2": 4.93, "RPBE": 4.38, "BEEF-vdW": 4.68, "r²SCAN+rVV10": 5.18, "range": "0.80 eV, 17% of their mean size", "signs": "agree"}, "energy_over_that_at_4.3_Å_eV": {"rev-vdW-DF2": -6.17, "RPBE": -5.8, "BEEF-vdW": -5.94, "r²SCAN+rVV10": -6.52, "range": "0.72 eV, 12% of their mean size", "signs": "agree"}, "in_rev-vdW-DF2": {"move_off_the_site_Å": 1.52, "height_over_the_clean_face's_outermost_atoms_Å": 1.52, "nearest_neighbours_Å": {"Ti": [2.78, 2.78, 2.78, 2.78], "N": [3.38, 3.38, 3.38, 3.38]}, "bader_charge_e": -0.15, "largest_move_of_a_film_atom_Å": 0.14, "it_and_its_neighbours_Å": "Zr 0.00 0.00 1.52; Ti 0.00 2.24 -0.12; Ti 2.24 0.00 -0.12; Ti -2.24 0.00 -0.12; Ti 0.00 -2.24 -0.12; N 2.13 2.13 -0.01; N 2.13 -2.13 -0.01; N -2.13 2.13 -0.01; N -2.13 -2.13 -0.01"}}, {"site_under_the_outermost_atoms_Å": 2.1, "the_guest_lies": "beside or over the vacancy, rather than in it", "formation_energy_eV": {"rev-vdW-DF2": 11.54, "RPBE": 10.62, "BEEF-vdW": 11.06, "r²SCAN+rVV10": 12.07, "range": "1.45 eV, 13% of their mean size", "signs": "agree"}, "energy_over_that_at_4.3_Å_eV": {"signs": "agree"}, "in_rev-vdW-DF2": {"move_off_the_site_Å": 1.1, "height_over_the_clean_face's_outermost_atoms_Å": -2.73, "nearest_neighbours_Å": {"N": [2.11, 2.43, 2.43], "Ti": [2.22, 2.29, 2.61, 2.61, 2.9, 2.9, 3.04, 3.05]}, "bader_charge_e": 0.63, "largest_move_of_a_film_atom_Å": 1.02, "it_and_its_neighbours_Å": "Zr 0.00 0.00 -2.73; N 0.00 -1.23 -4.45; Ti 0.00 -1.72 -1.33; Ti 0.00 1.26 -4.65; N 1.97 -1.19 -1.97; N -1.98 -1.19 -1.96; Ti 2.29 0.97 -1.95; Ti -2.29 0.97 -1.95; Ti 2.15 -1.22 -4.25; Ti -2.15 -1.22 -4.25; Ti 0.00 0.86 0.18; Ti 0.00 2.97 -2.06"}}, {"site_under_the_outermost_atoms_Å": 4.3, "the_guest_lies": "beside or over the vacancy, rather than in it", "formation_energy_eV": {"rev-vdW-DF2": 11.1, "RPBE": 10.18, "BEEF-vdW": 10.63, "r²SCAN+rVV10": 11.7, "range": "1.52 eV, 14% of their mean size", "signs": "agree"}, "in_rev-vdW-DF2": {"move_off_the_site_Å": 1.22, "height_over_the_clean_face's_outermost_atoms_Å": -3.39, "nearest_neighbours_Å": {"N": [2.14, 2.46, 2.47, 2.59, 2.59], "Ti": [2.24, 2.28, 2.63, 2.64, 2.85, 2.85, 3.0, 3.14]}, "bader_charge_e": 0.61, "largest_move_of_a_film_atom_Å": 0.85, "it_and_its_neighbours_Å": "Zr 0.00 0.00 -3.39; N -1.24 0.00 -1.64; Ti -1.79 0.00 -4.73; Ti 1.17 0.00 -1.43; N -1.24 1.97 -4.20; N -1.24 -1.97 -4.20; N 0.85 2.02 -2.00; N 0.85 -2.02 -2.01; Ti 0.91 2.30 -4.30; Ti 0.91 -2.30 -4.30; Ti -1.27 2.13 -1.98; Ti -1.27 -2.14 -1.98; Ti 2.91 0.00 -4.12; Ti 0.84 0.00 -6.41"}}], "doubts": ["Some of these results are doubtful; see the notes after them."], "notes_on_the_results": {"doubts": ["The state at 0.0 Å isn't the lowest that was found. A structure with the guest over 2.4 Å from the site lies 0.39 eV lower, in rev-vdW-DF2 on the structures' mesh, and such structures weren't sought for themselves.", "The state at 2.1 Å isn't the lowest that was found. A structure with one of the film's atoms moved by over 1.5 Å lies 6.67 eV lower, in rev-vdW-DF2 on the structures' mesh, and such structures weren't sought for themselves."]}, "run_times": ["rev-vdW-DF2 single points on a crystal at several volumes in VASP, 2 runs (2 atoms): 289 to 486 s each on 16 vCPUs (AMD EPYC, Intel Xeon).", "RPBE single points on a crystal at several volumes in VASP, 2 runs (2 atoms): 38 to 52 s each on 16 vCPUs (AMD EPYC, Intel Xeon).", "BEEF-vdW single points on a crystal at several volumes in VASP, 2 runs (2 atoms): 356 to 399 s each on 16 vCPUs (AMD EPYC, Intel Xeon).", "r²SCAN+rVV10 single points on a crystal at several volumes in VASP, 2 runs (2 atoms): 128 to 272 s each on 16 vCPUs (AMD EPYC).", "a search with the learned potential PET-MAD, 4 runs (96 atoms): 50 to 129 s each on 16 vCPUs (AMD EPYC).", "rev-vdW-DF2 relaxation of a slab in VASP, with the learned potential PET-MAD choosing the steps, 8 runs (96 atoms): 2,217 to 6,621 s each on 16 vCPUs (AMD EPYC, Intel Xeon).", "rev-vdW-DF2 single point on a slab in VASP, with Bader's charges by critic2, 4 runs (96 atoms): 1,274 to 2,158 s each on 16 vCPUs (AMD EPYC, Intel Xeon).", "RPBE, BEEF-vdW and r²SCAN+rVV10 single points on a slab in VASP, 4 runs (96 atoms): 5,361 to 8,338 s each on 16 vCPUs (AMD EPYC).", "rev-vdW-DF2 test for spin in VASP, 4 runs (96 atoms): 14,340 to 24,134 s each on 16 vCPUs (AMD EPYC, Intel Xeon).", "rev-vdW-DF2 relaxation of a molecule, and its single points in four functionals, in VASP, 2 runs (2 to 4 atoms): 132 to 197 s each on 16 vCPUs (AMD EPYC, Intel Xeon)."]}